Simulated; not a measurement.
{"formula": "NdPdBi", "space_group": "F-43m", "property": "piezoelectric response", "method": {"name": "r²SCAN+rVV10, from the Berry phases and stresses of strained cells, the Born charges and the vibrations at Γ, at 0 K, with the response to a field in r²SCAN", "program": "our DFT code", "known_error": "In our tests of r²SCAN on three crystals like wurtzite, d₃₃ was 2 to 20% from the measured one, and a soft crystal's coefficients, or those whose electrons' and atoms' parts largely cancel, can be much further off; none of those tests used our PAW files with 4f in the core."}, "notes": ["The coefficients are the independent ones of one domain, in Voigt's notation, with x along a and y in the plane of a and b. e is for a held strain, and d for a free crystal. Both change sign in the inverted crystal.", "The values leave out spin–orbit coupling.", "The remaining notes are on the crystal's structure and ground state.", "Nd is calculated as trivalent, with its 4f electrons held in the core, so their moment and levels are left out. Its PAW file is pslibrary's, regenerated with an added f projector that was set by agreement with VASP.", "The ground state leaves out spin–orbit coupling, which may narrow or close its gap.", "Without spin–orbit coupling, the gap in r²SCAN+rVV10 of a compound of Pb, Bi or Po can be far wider than the real one, as it is in PbTe and Bi₂Te₃."], "caution": "Some of these results are doubtful; see the notes after them.", "structure": {"cell": {"a": 6.785}, "sites": [["Nd", "4a", 0, 0, 0], ["Pd", "4c", 0.25, 0.25, 0.25], ["Bi", "4b", 0.5, 0.5, 0.5]], "relaxed_in": "r²SCAN+rVV10", "starting_structure": "a calculated one from the Materials Project"}, "values": {"largest_longitudinal_e_C_per_m2": 0.32, "largest_longitudinal_d_pC_per_N": 4.1, "largest_shear_d_pC_per_N": 7.1, "size_of_hydrostatic_d_pC_per_N": 0.0, "largest_longitudinal_g_mV_m_per_N": 21.0, "largest_thickness_coupling_k2_percent": 0.4, "largest_shear_thickness_coupling_k2_percent": 1.0, "largest_clamped_film_e31f_C_per_m2": 0.34, "largest_harvesting_figure_GPa": 0.58, "e_C_per_m2": {"e14": 0.28}, "d_pC_per_N": {"d14": 7.1}, "elastic_constants_GPa": {"C11": 146, "C12": 55.2, "C44": 38.9}}, "ground_state": {"method": "r²SCAN+rVV10", "program": "our DFT code", "energy_above_hull_meV_per_atom": 0, "magnetic_order_without_4f_moments": "none"}, "notes_on_the_results": {"notes": ["The longitudinal e is largest in size along [111], at +0.32 C/m². Of that, −0.06 comes from the electrons with the atoms held, and +0.38 from the atoms' shifts, to which the vibration at 141 cm⁻¹ (56% Nd and 41% Pd, by kinetic energy) gives +0.36.", "A plate's most nearly longitudinal thickness vibration has a coupling k² of up to 0.4%, with the plate's normal along [111]. Along it, the static permittivity with the cell held is 21.9, and the stiffness against stretching is 138 GPa. A shear thickness vibration's k² is up to 1.0%, with the normal along [110]. Its motion is along (x, y, z) = (0.00, 0.00, 1.00), with an e of 0.28 C/m² in size and a stiffness at zero field of 38.9 GPa. The static permittivity along that normal is 21.9.", "In a film that its substrate holds in the plane, the transverse coefficient e₃₁,f, which is the charge on its faces for a stretch in the plane, is up to 0.34 C/m² in size, with the film's normal along (x, y, z) = (0.43, 0.43, 0.79). With that normal, e₃₁,f is −0.34 C/m² for a stretch along (x, y, z) = (0.71, −0.71, 0.00), against −0.13 for one across that. Of the −0.34, +0.06 comes from the electrons with the atoms held, and −0.40 from the atoms' shifts, to which the vibration at 141 cm⁻¹ (56% Nd and 41% Pd, by kinetic energy) gives −0.37. The harvesting figure e₃₁,f²/ε is up to 0.58 GPa, with the normal along (x, y, z) = (0.43, 0.43, 0.79), where the film's relative permittivity is 22.0.", "In size, the largest longitudinal d is 4.1 pC/N, along [111]. The largest voltage coefficient g of a plate with electrodes on its faces, which is d over the free crystal's permittivity, both along its normal, is 21.0 mV m/N, along [111]. The largest shear coefficient of any cut is 7.1 pC/N in size, with the field along [001], and the shear in the plane normal to the field. The crystal isn't polar, so an equal pressure on all sides gives no polarisation.", "A run warned that its k-mesh is coarse for the Berry phase, since the states at two neighbouring points overlap by only 0.70. So e and the figures that follow from it may be off, by an amount that we haven't tested.", "The remaining notes are on the crystal's structure and ground state.", "Learned potentials relaxed some other structures of this formula and put them higher, and DFT didn't calculate them, so one may still be lower.", "A further run in VASP shows that spin–orbit coupling may open, close or invert a gap in the ground state."]}, "run_times": {"this_property": ["Our DFT code, r²SCAN+rVV10 finite-difference Γ-point phonons with their ground state (3 atoms, 8×8×8 k-mesh): 58 s on 4 vCPUs (AMD EPYC).", "Our DFT code, r²SCAN DFPT permittivity and Born charges with their ground state (3 atoms, 8×8×8 k-mesh, 10×10×10 non-uniform k-mesh for the field's response in a reduced basis): 85 s on 4 vCPUs (AMD EPYC).", "Our DFT code, r²SCAN+rVV10 single point with Berry-phase polarisation, 3 runs (3 atoms, 10×10×10 k-mesh): 12 to 26 s each on 4 vCPUs (AMD EPYC), summing to 63 s.", "Together these used 14 vCPU-minutes."]}}